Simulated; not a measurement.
{"pair": "Mn–Te", "atomic_numbers": [25, 52], "series": ["Short-range repulsion between Mn and another atom", "Short-range repulsion between Te and another atom"], "about": "The energy of two neutral atoms as they're pushed together, over that of the separate atoms in the same method. It sets how an ion scatters and slows in plasma etching, sputtering and implantation. Each value is that of the lowest electronic state found with the nuclei at rest. A real collision can be too fast to stay in that state, and can eject electrons, and in a solid the neighbours change the last few eV.", "method": "All-electron calculations in PySCF, spin-unrestricted, with scalar relativity (spin-free X2C), Gaussian nuclei, density fitting and no spin–orbit coupling. The basis is Dyall's uncontracted all-electron triple-zeta one, to which we added even-tempered diffuse functions, and d and f functions in its gaps. It has no counterpoise correction. Of the functionals, r²SCAN is the main one, and only ωB97M-V has a term for dispersion.", "search": "At each distance r²SCAN searched the spins and the numbers of filled σ, π, δ and φ orbitals, in the like double-zeta basis, with real orbitals and the symmetry C2v. It moved one electron at a time, tried the neighbouring distances' configurations and orbitals, and tried opposite spins on the two atoms. The other methods ranked up to twelve of its configurations within 2 eV of its lowest, in that basis. Its own lowest few and each of theirs were then run in the triple-zeta basis, where each method gives its lowest. They all start from r²SCAN's orbitals, so they can miss a state that it puts higher or lacks, as where Hartree–Fock would part the two spins further, or slide into another of the same symmetry. No solution's stability was tested, so one may be a saddle point, and too high. For each free atom, up to eight within 2 eV were run in every method. A d-block atom was also run from every high-spin filling of its s and d orbitals, and of their hybrids. Under about 100 eV, Hartree–Fock then made a like search of its own for the pair, and gives the lower of its two results. MP2 and CCSD(T) weren't run on that search's states.", "correlated_methods": "CCSD(T) is unrestricted MP2 in the triple-zeta basis, plus the difference between CCSD(T) and MP2 in the double-zeta one, without its highest empty orbitals. For the pair it's the lowest over the configurations that are lowest in r²SCAN, ωB97M-V or MP2. A run with an amplitude over 0.6 has broken down, and isn't counted, for the pair or for an atom. CCSD(T) also needs the same Hartree–Fock determinant in both bases. So under 100 eV it isn't given where a jump in the difference between their MP2 correlation energies suggests otherwise, as at about 0.2% of points. MP2 and CCSD(T) correlate the outer 39 of the 77 electrons, and are given only at distances where a gap still lies between those and the rest. In MP2 tests of four heavy pairs that freeze shallow shells, that raised the repulsion by up to 4% at 20 to 110 eV, and by up to 16% at a few eV.", "formulas": "ZBL, Kr–C and Molière aren't calculations of this pair. They're the general screened Coulomb formulas that simulators of sputtering and implantation use, with the last two on Firsov's screening length, as in SDTrimSP's manual (Mutzke et al., report IPP 2019-02).", "numerical_checks": "A sample of 89 pairs was searched again, about twice as widely. Atoms with open d shells are the hardest to search, and there is one such atom in 39 of those pairs, and two in 14. Of the sample's 1845 distances, the second search was over 0.05 eV lower at 5 (at worst by 0.08 eV, for Mg–La at 2.2 Å, or 4% of its energy of 2.11 eV), and the first at 4 (at worst by 0.12 eV, for Br–Zr at 2 Å, or 7.1% of its energy of -1.67 eV). At 24 test geometries of 12 pairs, a much finer grid, exact integrals on the same density, and dropping fewer nearly dependent functions each moved r²SCAN's repulsion by at most 0.004 eV, and at most 0.7%.", "lab_check": "This sort of pair hasn't been checked against measurements, which we have only for pairs of noble gases. Pairs of noble gases missed our check against 26 curves of 14 pairs, which were fitted to the scattering of fast beams between 1954 and 1974, and mostly come from one review (Leonas, Sov. Phys. Usp. 15, 266 (1973)). At the middles of those curves, from 0.4 to 78 eV, r²SCAN's closest approach is off by a mean 5.4% (the mark was 5%, the signed mean is +3.7% and the worst 13%), CCSD(T)'s by 5.4% and the ZBL formula's by 9.7%. In its changes between pairs, of a mean 0.61 Å, r²SCAN is off by 21% (the mark was a third), with the right sign in 219 of the 222 over 0.1 Å.", "doubts": ["Some of these results are doubtful; see the notes after them."], "free_atoms_in_r²SCAN": {"Mn": {"spin": 5, "highest_filled_level_eV": -4.55}, "Te": {"spin": 2, "highest_filled_level_eV": -5.5}}, "energies_eV": [{"distance_Å": 0.3, "r²SCAN": 8212.8, "LDA": 8190.6, "PBE0": 8208.4, "ωB97M-V": 8213.1, "Hartree–Fock": 8226.4, "MP2": 8218.6, "CCSD(T)": 8219.9, "ZBL": 8350.4, "Kr–C": 8068.8, "Molière": 8469.0}, {"distance_Å": 0.35, "r²SCAN": 5549.3, "LDA": 5530.2, "PBE0": 5545.8, "ωB97M-V": 5550.0, "Hartree–Fock": 5561.3, "MP2": 5554.5, "CCSD(T)": 5555.3, "ZBL": 5621.2, "Kr–C": 5437.7, "Molière": 5957.3}, {"distance_Å": 0.4, "r²SCAN": 3892.6, "LDA": 3875.6, "PBE0": 3889.6, "ωB97M-V": 3893.6, "Hartree–Fock": 3904.5, "MP2": 3897.0, "CCSD(T)": 3898.3, "ZBL": 3914.9, "Kr–C": 3781.9, "Molière": 4323.9}, {"distance_Å": 0.45, "r²SCAN": 2815.5, "LDA": 2801.2, "PBE0": 2813.7, "ωB97M-V": 2817.2, "Hartree–Fock": 2828.5, "MP2": 2820.0, "CCSD(T)": 2821.8, "ZBL": 2801.8, "Kr–C": 2697.9, "Molière": 3209.7}, {"distance_Å": 0.5, "r²SCAN": 2046.7, "LDA": 2034.6, "PBE0": 2045.1, "ωB97M-V": 2048.4, "Hartree–Fock": 2058.2, "MP2": 2050.2, "CCSD(T)": 2051.8, "ZBL": 2050.3, "Kr–C": 1965.6, "Molière": 2422.3}, {"distance_Å": 0.6, "r²SCAN": 1099.0, "LDA": 1090.2, "PBE0": 1098.4, "ωB97M-V": 1101.0, "Hartree–Fock": 1109.6, "MP2": 1101.3, "CCSD(T)": 1103.2, "ZBL": 1156.6, "Kr–C": 1097.6, "Molière": 1428.6}, {"distance_Å": 0.7, "r²SCAN": 637.5, "LDA": 630.6, "PBE0": 637.5, "ωB97M-V": 639.6, "Hartree–Fock": 648.4, "MP2": 639.0, "CCSD(T)": 641.3, "ZBL": 687.6, "Kr–C": 646.0, "Molière": 870.0}, {"distance_Å": 0.8, "r²SCAN": 397.0, "LDA": 390.9, "PBE0": 397.3, "ωB97M-V": 399.0, "Hartree–Fock": 408.2, "MP2": 397.8, "CCSD(T)": 400.4, "ZBL": 425.0, "Kr–C": 395.3, "Molière": 541.7}, {"distance_Å": 0.9, "r²SCAN": 256.8, "LDA": 251.5, "PBE0": 257.0, "ωB97M-V": 258.3, "Hartree–Fock": 267.3, "MP2": 256.8, "CCSD(T)": 259.4, "ZBL": 270.7, "Kr–C": 249.0, "Molière": 342.8}, {"distance_Å": 1.0, "r²SCAN": 167.2, "LDA": 162.6, "PBE0": 167.7, "ωB97M-V": 168.6, "Hartree–Fock": 177.2, "MP2": 167.3, "CCSD(T)": 169.5, "ZBL": 176.8, "Kr–C": 160.3, "Molière": 219.6}, {"distance_Å": 1.1, "r²SCAN": 108.0, "LDA": 103.8, "PBE0": 108.5, "ωB97M-V": 109.3, "Hartree–Fock": 117.7, "MP2": 106.6, "CCSD(T)": 109.8, "ZBL": 118.0, "Kr–C": 104.9, "Molière": 142.2}, {"distance_Å": 1.2, "r²SCAN": 70.1, "LDA": 66.54, "PBE0": 70.87, "ωB97M-V": 71.43, "Hartree–Fock": 77.83, "MP2": 69.94, "CCSD(T)": 71.67, "ZBL": 80.25, "Kr–C": 69.57, "Molière": 92.81}, {"distance_Å": 1.3, "r²SCAN": 46.04, "LDA": 43.18, "PBE0": 46.64, "ωB97M-V": 47.45, "Hartree–Fock": 52.53, "MP2": 45.39, "CCSD(T)": 47.6, "ZBL": 55.53, "Kr–C": 46.59, "Molière": 61.0}, {"distance_Å": 1.4, "r²SCAN": 29.98, "LDA": 27.35, "PBE0": 30.48, "ωB97M-V": 31.0, "Hartree–Fock": 35.55, "MP2": 30.37, "CCSD(T)": 31.09, "ZBL": 39.03, "Kr–C": 31.45, "Molière": 40.34}, {"distance_Å": 1.5, "r²SCAN": 19.05, "LDA": 16.66, "PBE0": 19.59, "ωB97M-V": 20.15, "Hartree–Fock": 24.17, "MP2": 19.64, "CCSD(T)": 20.16, "ZBL": 27.84, "Kr–C": 21.37, "Molière": 26.81}, {"distance_Å": 1.6, "r²SCAN": 11.4, "LDA": 9.421, "PBE0": 11.99, "ωB97M-V": 12.62, "Hartree–Fock": 16.29, "MP2": 12.28, "CCSD(T)": 12.57, "ZBL": 20.12, "Kr–C": 14.6, "Molière": 17.9}, {"distance_Å": 1.8, "r²SCAN": 2.78, "LDA": 1.202, "PBE0": 3.337, "ωB97M-V": 3.97, "Hartree–Fock": 6.919, "MP2": 3.758, "CCSD(T)": 3.905, "ZBL": 10.88, "Kr–C": 6.903, "Molière": 8.066}, {"distance_Å": 2.0, "r²SCAN": -0.99, "LDA": -2.266, "PBE0": -0.485, "ωB97M-V": 0.131, "Hartree–Fock": 2.396, "MP2": -0.011, "CCSD(T)": 0.081, "ZBL": 6.125, "Kr–C": 3.308, "Molière": 3.681}, {"distance_Å": 2.2, "r²SCAN": -2.411, "LDA": -3.469, "PBE0": -1.96, "ωB97M-V": -1.349, "Hartree–Fock": 0.345, "MP2": -1.434, "CCSD(T)": -1.394, "ZBL": 3.556, "Kr–C": 1.602, "Molière": 1.697}], "closest_approach": {"about": "The turning point of a head-on collision with that energy in the centre-of-mass frame, by interpolating each method's energies.", "values": [{"energy_eV": 1, "distance_Å": {"r²SCAN": 1.873, "LDA": 1.808, "PBE0": 1.9, "ωB97M-V": 1.935, "Hartree–Fock": 2.104, "MP2": 1.925, "CCSD(T)": 1.932, "ZBL": 2.701, "Kr–C": 2.331, "Molière": 2.338}, "formulas'_errors_in_%_of_r²SCAN's_distance": {"ZBL": 44.2, "Kr–C": 24.5, "Molière": 24.8}, "of_the_methods_but_Hartree–Fock": {"spread_in_%_of_r²SCAN's_distance": 6.8, "against_ZBL": "all stop the atoms closer together"}}, {"energy_eV": 3, "distance_Å": {"r²SCAN": 1.792, "LDA": 1.739, "PBE0": 1.812, "ωB97M-V": 1.837, "Hartree–Fock": 1.965, "MP2": 1.829, "CCSD(T)": 1.834, "ZBL": 2.265, "Kr–C": 2.027, "Molière": 2.053}, "formulas'_errors_in_%_of_r²SCAN's_distance": {"ZBL": 26.4, "Kr–C": 13.1, "Molière": 14.5}, "of_the_methods_but_Hartree–Fock": {"spread_in_%_of_r²SCAN's_distance": 5.5, "against_ZBL": "all stop the atoms closer together"}}, {"energy_eV": 10, "distance_Å": {"r²SCAN": 1.623, "LDA": 1.59, "PBE0": 1.634, "ωB97M-V": 1.646, "Hartree–Fock": 1.718, "MP2": 1.64, "CCSD(T)": 1.644, "ZBL": 1.829, "Kr–C": 1.701, "Molière": 1.746}, "formulas'_errors_in_%_of_r²SCAN's_distance": {"ZBL": 12.7, "Kr–C": 4.8, "Molière": 7.5}, "of_the_methods_but_Hartree–Fock": {"spread_in_%_of_r²SCAN's_distance": 3.4, "against_ZBL": "all stop the atoms closer together"}}, {"energy_eV": 30, "distance_Å": {"r²SCAN": 1.4, "LDA": 1.38, "PBE0": 1.404, "ωB97M-V": 1.408, "Hartree–Fock": 1.444, "MP2": 1.403, "CCSD(T)": 1.408, "ZBL": 1.478, "Kr–C": 1.412, "Molière": 1.472}, "formulas'_errors_in_%_of_r²SCAN's_distance": {"ZBL": 5.5, "Kr–C": 0.9, "Molière": 5.2}, "of_the_methods_but_Hartree–Fock": {"spread_in_%_of_r²SCAN's_distance": 2.0, "against_ZBL": "all stop the atoms closer together"}}, {"energy_eV": 100, "distance_Å": {"r²SCAN": 1.118, "LDA": 1.108, "PBE0": 1.119, "ωB97M-V": 1.121, "Hartree–Fock": 1.139, "MP2": 1.115, "CCSD(T)": 1.122, "ZBL": 1.142, "Kr–C": 1.112, "Molière": 1.182}, "formulas'_errors_in_%_of_r²SCAN's_distance": {"ZBL": 2.2, "Kr–C": -0.6, "Molière": 5.8}, "of_the_methods_but_Hartree–Fock": {"spread_in_%_of_r²SCAN's_distance": 1.2, "against_ZBL": "all stop the atoms closer together"}}, {"energy_eV": 300, "distance_Å": {"r²SCAN": 0.864, "LDA": 0.86, "PBE0": 0.864, "ωB97M-V": 0.865, "Hartree–Fock": 0.872, "MP2": 0.864, "CCSD(T)": 0.866, "ZBL": 0.877, "Kr–C": 0.859, "Molière": 0.93}, "formulas'_errors_in_%_of_r²SCAN's_distance": {"ZBL": 1.5, "Kr–C": -0.6, "Molière": 7.6}, "of_the_methods_but_Hartree–Fock": {"spread_in_%_of_r²SCAN's_distance": 0.7, "against_ZBL": "all stop the atoms closer together"}}, {"energy_eV": 1000, "distance_Å": {"r²SCAN": 0.616, "LDA": 0.615, "PBE0": 0.616, "ωB97M-V": 0.617, "Hartree–Fock": 0.618, "MP2": 0.617, "CCSD(T)": 0.617, "ZBL": 0.627, "Kr–C": 0.617, "Molière": 0.671}, "formulas'_errors_in_%_of_r²SCAN's_distance": {"ZBL": 1.7, "Kr–C": 0.1, "Molière": 8.9}, "of_the_methods_but_Hartree–Fock": {"spread_in_%_of_r²SCAN's_distance": 0.4, "against_ZBL": "all stop the atoms closer together"}}, {"energy_eV": 3000, "distance_Å": {"r²SCAN": 0.4401, "LDA": 0.4393, "PBE0": 0.44, "ωB97M-V": 0.4402, "Hartree–Fock": 0.4408, "MP2": 0.4403, "CCSD(T)": 0.4404, "ZBL": 0.4395, "Kr–C": 0.4339, "Molière": 0.4618}, "formulas'_errors_in_%_of_r²SCAN's_distance": {"ZBL": -0.1, "Kr–C": -1.4, "Molière": 4.9}, "of_the_methods_but_Hartree–Fock": {"spread_in_%_of_r²SCAN's_distance": 0.3, "against_ZBL": "they disagree on the sign"}}]}, "momentum_transfer_cross_section": {"about": "The classical scattering integral of 1 − cos θ over the impact area, at that energy in the centre-of-mass frame, by our own quadrature. A calculated curve counts only where it's positive, so the pair's attraction is left out. The nuclear stopping is the energy that the moving atom loses to one at rest, integrated over the impact area, and so is that area times half its loss in a head-on collision. It's for the elements' mean masses, and leaves out electronic stopping.", "values": [{"energy_eV": 100, "area_Å²": {"r²SCAN": 4.57, "LDA": 4.48, "PBE0": 4.58, "ωB97M-V": 4.6, "Hartree–Fock": 4.75, "MP2": 4.55, "CCSD(T)": 4.6, "ZBL": 4.79, "Kr–C": 4.5, "Molière": 5.02}, "formulas'_errors_in_%_of_r²SCAN's_area": {"ZBL": 4.8, "Kr–C": -1.5, "Molière": 9.8}, "nuclear_stopping": {"Mn on Te": {"energy_in_the_laboratory_eV": 143, "eV_Å²": {"r²SCAN": 275.0, "ZBL": 288.0}}, "Te on Mn": {"energy_in_the_laboratory_eV": 332, "eV_Å²": {"r²SCAN": 639.0, "ZBL": 669.0}}}}, {"energy_eV": 300, "area_Å²": {"r²SCAN": 2.84, "LDA": 2.81, "PBE0": 2.84, "ωB97M-V": 2.85, "Hartree–Fock": 2.9, "MP2": 2.83, "CCSD(T)": 2.85, "ZBL": 2.89, "Kr–C": 2.77, "Molière": 3.21}, "formulas'_errors_in_%_of_r²SCAN's_area": {"ZBL": 1.9, "Kr–C": -2.3, "Molière": 13.0}, "nuclear_stopping": {"Mn on Te": {"energy_in_the_laboratory_eV": 429, "eV_Å²": {"r²SCAN": 513.0, "ZBL": 522.0}}, "Te on Mn": {"energy_in_the_laboratory_eV": 997, "eV_Å²": {"r²SCAN": 1190.0, "ZBL": 1210.0}}}}, {"energy_eV": 1000, "area_Å²": {"r²SCAN": 1.49, "LDA": 1.48, "PBE0": 1.49, "ωB97M-V": 1.49, "Hartree–Fock": 1.5, "MP2": 1.49, "CCSD(T)": 1.49, "ZBL": 1.54, "Kr–C": 1.49, "Molière": 1.76}, "formulas'_errors_in_%_of_r²SCAN's_area": {"ZBL": 3.5, "Kr–C": 0.0, "Molière": 18.6}, "nuclear_stopping": {"Mn on Te": {"energy_in_the_laboratory_eV": 1431, "eV_Å²": {"r²SCAN": 895.0, "ZBL": 926.0}}, "Te on Mn": {"energy_in_the_laboratory_eV": 3323, "eV_Å²": {"r²SCAN": 2080.0, "ZBL": 2150.0}}}}, {"energy_eV": 3000, "area_Å²": {"r²SCAN": 0.782, "LDA": 0.78, "PBE0": 0.782, "ωB97M-V": 0.783, "Hartree–Fock": 0.785, "MP2": 0.783, "CCSD(T)": 0.784, "ZBL": 0.789, "Kr–C": 0.768, "Molière": 0.894}, "formulas'_errors_in_%_of_r²SCAN's_area": {"ZBL": 0.9, "Kr–C": -1.9, "Molière": 14.3}, "nuclear_stopping": {"Mn on Te": {"energy_in_the_laboratory_eV": 4292, "eV_Å²": {"r²SCAN": 1410.0, "ZBL": 1430.0}}, "Te on Mn": {"energy_in_the_laboratory_eV": 9968, "eV_Å²": {"r²SCAN": 3280.0, "ZBL": 3310.0}}}}]}, "electronic_states": {"about": "In r²SCAN. The screening is the energy as a share of the bare nuclei's repulsion. The spin is the excess of electrons with one spin over those with the other, or 2S. Where S² is well over S(S + 1), the determinant mixes several spin states, and its spin needn't be the true ground state's. Other methods' spins are given where their lowest configuration's differs. A dipole is positive if the second atom's end is. The next configuration's energy is over the lowest's, and is given only where one that was run lies within 1 eV. It has to differ in its numbers of σ, π, δ or φ electrons, or of doubly filled orbitals.", "values": [{"distance_Å": 0.3, "screening": 0.132, "electrons": "30 σ, 32 π, 12 δ, 3 φ", "spin": 1, "S²": 0.75, "highest_filled_level_eV": -6.0, "dipole_D": 2.04, "starts_tried": 15}, {"distance_Å": 0.35, "screening": 0.104, "electrons": "31 σ, 32 π, 12 δ, 2 φ", "spin": 1, "S²": 1.76, "highest_filled_level_eV": -4.11, "dipole_D": 0.75, "spin_in_other_methods": {"PBE0": 3, "ωB97M-V": 3, "Hartree–Fock": 3, "MP2": 3, "CCSD(T)": 3}, "next_configuration_eV": 0.56, "starts_tried": 21}, {"distance_Å": 0.4, "screening": 0.0832, "electrons": "31 σ, 34 π, 12 δ", "spin": 3, "S²": 3.76, "highest_filled_level_eV": -5.32, "dipole_D": 0.97, "spin_in_other_methods": {"LDA": 1}, "next_configuration_eV": 0.53, "starts_tried": 14}, {"distance_Å": 0.45, "screening": 0.0677, "electrons": "31 σ, 34 π, 12 δ", "spin": 3, "S²": 3.77, "highest_filled_level_eV": -5.97, "dipole_D": -1.08, "next_configuration_eV": 0.88, "starts_tried": 14}, {"distance_Å": 0.5, "screening": 0.0547, "electrons": "31 σ, 34 π, 12 δ", "spin": 3, "S²": 3.76, "highest_filled_level_eV": -5.5, "dipole_D": -1.42, "starts_tried": 12}, {"distance_Å": 0.6, "screening": 0.0352, "electrons": "31 σ, 34 π, 12 δ", "spin": 3, "S²": 3.76, "highest_filled_level_eV": -4.75, "dipole_D": -1.7, "next_configuration_eV": 0.9, "starts_tried": 11}, {"distance_Å": 0.7, "screening": 0.0238, "electrons": "31 σ, 34 π, 12 δ", "spin": 3, "S²": 3.76, "highest_filled_level_eV": -5.08, "dipole_D": -0.72, "starts_tried": 11}, {"distance_Å": 0.8, "screening": 0.017, "electrons": "30 σ, 35 π, 12 δ", "spin": 1, "S²": 0.76, "highest_filled_level_eV": -4.21, "dipole_D": -3.29, "spin_in_other_methods": {"Hartree–Fock": 3}, "next_configuration_eV": 0.42, "starts_tried": 12}, {"distance_Å": 0.9, "screening": 0.0123, "electrons": "30 σ, 35 π, 12 δ", "spin": 1, "S²": 0.75, "highest_filled_level_eV": -5.87, "dipole_D": -2.63, "starts_tried": 12}, {"distance_Å": 1.0, "screening": 0.00893, "electrons": "31 σ, 34 π, 12 δ", "spin": 3, "S²": 3.76, "highest_filled_level_eV": -5.22, "dipole_D": -0.61, "spin_in_other_methods": {"LDA": 1, "PBE0": 1, "ωB97M-V": 1, "Hartree–Fock": 1, "MP2": 1, "CCSD(T)": 1}, "next_configuration_eV": 0.18, "starts_tried": 18}, {"distance_Å": 1.1, "screening": 0.00635, "electrons": "31 σ, 34 π, 12 δ", "spin": 3, "S²": 3.76, "highest_filled_level_eV": -5.11, "dipole_D": -0.61, "spin_in_other_methods": {"MP2": 1}, "next_configuration_eV": 0.54, "starts_tried": 19}, {"distance_Å": 1.2, "screening": 0.00449, "electrons": "32 σ, 34 π, 11 δ", "spin": 3, "S²": 3.77, "highest_filled_level_eV": -4.89, "dipole_D": -0.62, "spin_in_other_methods": {"LDA": 1, "Hartree–Fock": 5}, "next_configuration_eV": 0.47, "starts_tried": 40}, {"distance_Å": 1.3, "screening": 0.0032, "electrons": "33 σ, 34 π, 10 δ", "spin": 5, "S²": 8.76, "highest_filled_level_eV": -5.01, "dipole_D": -0.1, "spin_in_other_methods": {"LDA": 3, "MP2": 1}, "next_configuration_eV": 0.08, "starts_tried": 54}, {"distance_Å": 1.4, "screening": 0.00224, "electrons": "33 σ, 34 π, 10 δ", "spin": 5, "S²": 8.77, "highest_filled_level_eV": -4.97, "dipole_D": -0.81, "next_configuration_eV": 0.49, "starts_tried": 40}, {"distance_Å": 1.5, "screening": 0.00153, "electrons": "33 σ, 34 π, 10 δ", "spin": 5, "S²": 8.8, "highest_filled_level_eV": -5.12, "dipole_D": -1.77, "spin_in_other_methods": {"LDA": 3, "MP2": 1}, "next_configuration_eV": 0.3, "starts_tried": 38}, {"distance_Å": 1.6, "screening": 0.000974, "electrons": "33 σ, 34 π, 10 δ", "spin": 5, "S²": 8.8, "highest_filled_level_eV": -5.16, "dipole_D": -2.29, "spin_in_other_methods": {"LDA": 3}, "next_configuration_eV": 0.49, "starts_tried": 35}, {"distance_Å": 1.8, "screening": 0.000267, "electrons": "33 σ, 34 π, 10 δ", "spin": 5, "S²": 8.82, "highest_filled_level_eV": -5.12, "dipole_D": -3.12, "next_configuration_eV": 0.89, "starts_tried": 34}, {"distance_Å": 2.0, "screening": -0.000106, "electrons": "33 σ, 34 π, 10 δ", "spin": 5, "S²": 8.84, "highest_filled_level_eV": -5.15, "dipole_D": -3.91, "starts_tried": 42}, {"distance_Å": 2.2, "screening": -0.000283, "electrons": "33 σ, 34 π, 10 δ", "spin": 5, "S²": 8.87, "highest_filled_level_eV": -5.12, "dipole_D": -4.64, "starts_tried": 36}]}, "convergence_with_the_basis": [{"distance_Å": 0.45, "r²SCAN_eV": {"double_zeta": 2861.7, "triple_zeta": 2815.5, "quadruple_zeta": 2807.3}, "triple_over_quadruple_in_%": 0.3}, {"distance_Å": 0.9, "r²SCAN_eV": {"double_zeta": 261.6, "triple_zeta": 256.8, "quadruple_zeta": 255.9}, "triple_over_quadruple_in_%": 0.3}, {"distance_Å": 1.4, "r²SCAN_eV": {"double_zeta": 30.32, "triple_zeta": 29.98, "quadruple_zeta": 29.9}, "triple_over_quadruple_in_%": 0.3}, {"distance_Å": 1.8, "r²SCAN_eV": {"double_zeta": 2.823, "triple_zeta": 2.78, "quadruple_zeta": 2.755}, "triple_over_quadruple_in_%": 0.9}], "against_VASP": {"about": "How close VASP's PAW files can come. These are other runs than those above: r²SCAN without spin and with Fermi smearing of 0.3 eV, for the pair and its atoms, so that both codes treat spin and occupations alike. The values are free energies. VASP had its PBE-made files, a cubic box of 11 Å and the stated cutoff. Its error is against PySCF with all electrons, and includes those of its frozen cores, its overlapping spheres, its cutoff and its box, and that of PySCF's basis. The box's reached 3.5% in tests with Cs, at 3 eV. VASP's error is given as a percentage only where the all-electron repulsion is over 3 eV. A null is a run that didn't converge or finish, as VASP's may not where its spheres overlap far.", "values": [{"distance_Å": 1.0, "all_electrons_eV": 162.3, "VASP_eV": {"Mn and Te at 400 eV": 25.39, "Mn_pv and Te at 400 eV": 32.36, "Mn_sv_GW and Te_sv_GW at 900 eV": 167.2}, "error_in_%": {"Mn and Te at 400 eV": -84.4, "Mn_pv and Te at 400 eV": -80.1, "Mn_sv_GW and Te_sv_GW at 900 eV": 3.0}}, {"distance_Å": 1.1, "all_electrons_eV": 103.3, "VASP_eV": {"Mn and Te at 400 eV": 22.1, "Mn_pv and Te at 400 eV": 27.26, "Mn_sv_GW and Te_sv_GW at 900 eV": 103.3}, "error_in_%": {"Mn and Te at 400 eV": -78.6, "Mn_pv and Te at 400 eV": -73.6, "Mn_sv_GW and Te_sv_GW at 900 eV": 0.0}}, {"distance_Å": 1.2, "all_electrons_eV": 65.42, "VASP_eV": {"Mn and Te at 400 eV": 20.3, "Mn_pv and Te at 400 eV": 24.78, "Mn_sv_GW and Te_sv_GW at 900 eV": 66.24}, "error_in_%": {"Mn and Te at 400 eV": -69.0, "Mn_pv and Te at 400 eV": -62.1, "Mn_sv_GW and Te_sv_GW at 900 eV": 1.2}}, {"distance_Å": 1.3, "all_electrons_eV": 41.84, "VASP_eV": {"Mn and Te at 400 eV": 18.02, "Mn_pv and Te at 400 eV": 21.77, "Mn_sv_GW and Te_sv_GW at 900 eV": 42.49}, "error_in_%": {"Mn and Te at 400 eV": -56.9, "Mn_pv and Te at 400 eV": -48.0, "Mn_sv_GW and Te_sv_GW at 900 eV": 1.6}}, {"distance_Å": 1.4, "all_electrons_eV": 26.0, "VASP_eV": {"Mn and Te at 400 eV": 14.26, "Mn_pv and Te at 400 eV": 17.05, "Mn_sv_GW and Te_sv_GW at 900 eV": 26.22}, "error_in_%": {"Mn and Te at 400 eV": -45.1, "Mn_pv and Te at 400 eV": -34.4, "Mn_sv_GW and Te_sv_GW at 900 eV": 0.9}}, {"distance_Å": 1.5, "all_electrons_eV": 15.13, "VASP_eV": {"Mn and Te at 400 eV": 9.803, "Mn_pv and Te at 400 eV": 11.65, "Mn_sv_GW and Te_sv_GW at 900 eV": 15.16}, "error_in_%": {"Mn and Te at 400 eV": -35.2, "Mn_pv and Te at 400 eV": -23.0, "Mn_sv_GW and Te_sv_GW at 900 eV": 0.2}}, {"distance_Å": 1.6, "all_electrons_eV": 7.896, "VASP_eV": {"Mn and Te at 400 eV": 5.617, "Mn_pv and Te at 400 eV": 6.696, "Mn_sv_GW and Te_sv_GW at 900 eV": 7.869}, "error_in_%": {"Mn and Te at 400 eV": -28.9, "Mn_pv and Te at 400 eV": -15.2, "Mn_sv_GW and Te_sv_GW at 900 eV": -0.3}}, {"distance_Å": 1.8, "all_electrons_eV": 0.053, "VASP_eV": {"Mn and Te at 400 eV": -0.353, "Mn_pv and Te at 400 eV": -0.114, "Mn_sv_GW and Te_sv_GW at 900 eV": 0.027}}, {"distance_Å": 2.0, "all_electrons_eV": -3.076, "VASP_eV": {"Mn and Te at 400 eV": -3.174, "Mn_pv and Te at 400 eV": -3.132, "Mn_sv_GW and Te_sv_GW at 900 eV": -3.085}}, {"distance_Å": 2.2, "all_electrons_eV": -4.023, "VASP_eV": {"Mn and Te at 400 eV": -4.047, "Mn_pv and Te at 400 eV": -4.036, "Mn_sv_GW and Te_sv_GW at 900 eV": -4.022}}]}, "notes_on_the_results": {"doubts": ["At 1.4 Å a coupled-cluster amplitude is over 0.25, so one determinant describes the pair poorly, and MP2 and CCSD(T) are less sure there."]}, "run_times": ["a free atom's levels in PySCF, in r²SCAN and then Hartree–Fock, to choose its frozen core, 2 runs (1 atoms): 5 to 7 s each on 16 vCPUs (AMD EPYC).", "all-electron runs of a free atom in PySCF: a search of its configurations in r²SCAN, and then LDA, PBE0, ωB97M-V, Hartree–Fock, MP2 and CCSD(T), 2 runs (1 atoms): 37 to 182 s each on 16 vCPUs (AMD EPYC).", "all-electron runs of the pair at each distance in PySCF: a search of its configurations in r²SCAN, and then LDA, PBE0, ωB97M-V, Hartree–Fock, MP2 and CCSD(T) (2 atoms): 11,169 s on 32 vCPUs (AMD EPYC).", "a search of the pair's configurations, in all-electron Hartree–Fock in PySCF (2 atoms): 3,103 s on 16 vCPUs (AMD EPYC).", "all-electron runs of a free atom in PySCF, from each high-spin filling of its s and d orbitals: r²SCAN, LDA, PBE0, ωB97M-V, Hartree–Fock, MP2 and CCSD(T) (1 atoms): 79 s on 16 vCPUs (Intel Xeon).", "all-electron r²SCAN single points without spin in PySCF, of the pair and its atoms (2 atoms): 190 s on 16 vCPUs (AMD EPYC)."]}